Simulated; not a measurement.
{"formula": "GeO2", "space_group": "Pbcn", "property": "spin–orbit splittings at the band edges", "method": {"name": "r²SCAN with spin–orbit coupling", "program": "dft", "known_error": "In our tests on 11 semiconductors with no atom heavier than tellurium, r²SCAN's split-off energies were typically 5% under the measured ones (in Carrier and Wei, arXiv:cond-mat/0403409), while its gaps are usually too narrow, and its spin splittings have had only one test against measurement (Sakano et al., arXiv:1205.3005)."}, "notes": ["The bands, and so the gap, were made self-consistent with spin–orbit coupling, with no atom moved.", "The crystal has an inversion, which with time reversal keeps every level twofold, so no band's spins are split.", "The remaining notes are on the crystal's structure and ground state.", "The gap in r²SCAN is typically 20 to 30% too narrow, by our tests."], "values": {"r²SCAN_gap_without_the_coupling_eV": 2.81, "r²SCAN_gap_with_the_coupling_eV": 2.81, "valence_top_at": "Γ", "conduction_bottom_at": "Γ", "valence_spin_splitting_meV": 0, "valence_spin_splitting_coefficient_α_eV_Å": 0, "conduction_spin_splitting_meV": 0, "conduction_spin_splitting_coefficient_α_eV_Å": 0}, "measured": ["Measured on GeO2 (rutile, P42/mnm): band gap 4.68 eV (10 K, optical absorption).", "Measured on GeO2 (rutile, P42/mnm): band gap 4.68 eV.", "Measured on GeO2 (amorphous): optical gap 5.63 eV."], "structure": {"cell": {"a": 4.311, "b": 5.326, "c": 4.771}, "sites": [["Ge", "4c", 0, 0.1578, 0.25], ["O", "8d", 0.2319, 0.1133, 0.5793]], "relaxed_in": "r²SCAN", "starting_structure": "a calculated one from the Materials Project"}, "ground_state": {"method": "r²SCAN", "program": "dft", "energy_above_hull_meV_per_atom": 36, "magnetic_order": "none"}, "notes_on_the_results": {"notes": ["Without the coupling, neither edge is a threefold level that lies clear of the other bands, so no split-off energy is given.", "The remaining notes are on the crystal's structure and ground state.", "The crystal lies 36 meV per atom above another structure of this formula, one from the Materials Project in space group P4_2/mnm."]}, "run_times": {"this_property": ["r²SCAN+SOC single point with band energies (12 atoms, 96 k-points, with a search for the band edges): 81 s on 16 vCPUs (AMD EPYC)."]}}